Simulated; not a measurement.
{"formula": "LaCu4Ag8", "space_group": "I4/mmm", "property": "orbital make-up of the electronic states", "method": {"name": "r²SCAN, with Löwdin's projections of the states", "program": "our DFT code", "known_error": "In our tests on 61 crystals, our DFT code and VASP agreed within 0.05 eV on a centre and 1 point on a share nine times in ten, but another choice of orbitals often changes a share by 10 to 60% of itself, and typically moves a centre by 0.1 eV, or by 0.3 for an early metal's d and 0.7 for a metal's p."}, "notes": ["Our DFT code projects the states on free atoms' orbitals, made orthogonal by Löwdin's method, and our own script averages over energy, so counts and shares are approximate.", "A shell's centre is the mean energy of the middle 80% of its filled states, over all its element's atoms, and its marks are the means around their 10% and 90% points. Its count includes its share of the bonds, so a formally empty shell has one too.", "Energies are from the Fermi level, and states are counted down to −12 eV, or −17 for La 5d. A shell may have gaps between its marks, so its centre is a mean and needn't be a level. Weight in a distant band can pull a mark far out, and the centre too.", "Densities of states are of both spins, and are converged to about 5%, except beside narrow peaks and in dips. Those at the Fermi level are averaged over about 0.1 eV, so beside a steep edge they take in its tail.", "The d shell of La is wide enough to take in part of the neighbours' states, so its weight in the filled states and at the Fermi level can be too high.", "The f shell of La is empty in the free atom, so its count is mixed in from other states, and its weight in the filled states and at the Fermi level depends much on the projection."], "caution": "Some of these results are doubtful; see the notes after them.", "structure": {"cell": {"a": 9.235, "c": 5.169}, "sites": [["La", "2a", 0, 0, 0], ["Cu", "8f", 0.25, 0.25, 0.25], ["Ag", "8i", 0.3492, 0, 0], ["Ag", "8j", 0.2782, 0.5, 0]], "relaxed_in": "r²SCAN", "starting_structure": "a calculated one from the Alexandria database"}, "values": {"filled_shells": {"La 5d": {"electrons_per_atom": 2.3, "centre_eV": -2.75, "lower_mark_eV": -6.0, "upper_mark_eV": -0.2}, "La 4f": {"electrons_per_atom": 0.2, "centre_eV": -2.5, "lower_mark_eV": -5.7, "upper_mark_eV": -0.2}, "Cu 3d": {"electrons_per_atom": 9.8, "centre_eV": -2.66, "lower_mark_eV": -4.1, "upper_mark_eV": -2.0}, "Ag 4d": {"electrons_per_atom": 9.8, "centre_eV": -5.07, "lower_mark_eV": -6.2, "upper_mark_eV": -3.5}}, "states_at_the_fermi_level_per_eV_per_atom": 0.34, "mean_states_per_eV_per_atom_in_ranges_from_the_fermi_level": {"−1.5 to 0 eV": 0.31, "−0.3 to 0 eV": 0.33, "0 to 0.3 eV": 0.33, "0 to 1.5 eV": 0.44}, "shares_at_the_fermi_level_percent": {"La 5d": 23, "Cu 3d": 8, "Ag 4d": 8, "La 4f": 2, "the rest": 58}, "states_at_the_fermi_level_per_eV_per_atom_of_its_element": {"La 5d": 1.04, "La 4f": 0.094, "Cu 3d": 0.093, "Ag 4d": 0.046}}, "ground_state": {"method": "r²SCAN", "program": "our DFT code", "energy_above_hull_meV_per_atom": 39, "magnetic_order": "none"}, "notes_on_the_results": {"notes": ["Within 1.5 eV of the Fermi level the density of states, per eV and atom and averaged over about 0.1 eV, is highest (0.54) at +0.70 eV. Within 1.5 eV of the Fermi level it is lowest (0.26) at the lower end of that range.", "The rest of the states lies in shells that aren't named, such as most elements' outer s, or in no orbital, as between the atoms. At the Fermi level it is so large that the named shells are a poor description. Most metals' empty p shells aren't projected on, so their neighbours' counts and shares take in part of that weight."]}, "run_times": {"this_property": ["Our DFT code, r²SCAN single point with density of states (13 atoms, 8×8×8 k-mesh, 15×15×15 k-mesh for the density of states): 33 s on 16 vCPUs (AMD EPYC)."]}}